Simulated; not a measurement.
{"formula": "CsLuZnSe3", "space_group": "Cmcm", "property": "spin–orbit splittings at the band edges", "method": {"name": "r²SCAN with spin–orbit coupling", "program": "dft", "known_error": "In our tests on 11 semiconductors with no atom heavier than tellurium, r²SCAN's split-off energies were typically 5% under the measured ones (in Carrier and Wei, arXiv:cond-mat/0403409), while its gaps are usually too narrow, and its spin splittings have had only one test against measurement (Sakano et al., arXiv:1205.3005)."}, "notes": ["The bands, and so the gap, were made self-consistent with spin–orbit coupling, with no atom moved.", "The crystal has an inversion, which with time reversal keeps every level twofold, so no band's spins are split.", "Coordinates of k are in the reciprocal axes of the conventional cell.", "The remaining notes are on the crystal's structure and ground state.", "The gap in r²SCAN+rVV10 is typically 20 to 30% too narrow, by our tests."], "caution": "Some of these results are doubtful; see the notes after them.", "values": {"r²SCAN_gap_without_the_coupling_eV": 2.6, "r²SCAN_gap_with_the_coupling_eV": 2.5, "valence_top_at": "Γ", "conduction_bottom_at": "zone-boundary point k = (0, 1, 0)", "valence_spin_splitting_meV": 0, "valence_spin_splitting_coefficient_α_eV_Å": 0, "conduction_spin_splitting_meV": 0, "conduction_spin_splitting_coefficient_α_eV_Å": 0}, "structure": {"cell": {"a": 4.063, "b": 15.814, "c": 10.725}, "sites": [["Cs", "4c", 0, 0.2582, 0.25], ["Lu", "4a", 0, 0, 0], ["Zn", "4c", 0, 0.5407, 0.25], ["Se", "4c", 0, 0.946, 0.25], ["Se", "8f", 0, 0.3825, 0.5547]], "relaxed_in": "r²SCAN+rVV10", "starting_structure": "a calculated one, made by putting other elements into a structure from the Materials Project or the Crystallography Open Database and relaxing it with the learned potential PET-OMat"}, "ground_state": {"method": "r²SCAN+rVV10", "program": "dft", "energy_above_hull_meV_per_atom": 0, "magnetic_order": "none"}, "notes_on_the_results": {"notes": ["Without the coupling, the valence edge at Γ has three levels within 290 meV. With it, the second pair of levels there lies 162 meV lower than the first, and the third 388 meV lower. The closest fit to one threefold level has a split-off energy of 223 meV. That doesn't count as a value, since without the coupling another level lies only 39 meV beyond them, and may be among those pairs.", "Without the coupling, the conduction edge isn't a threefold level that lies clear of the other bands, so it gets no split-off energy."]}, "run_times": {"this_property": ["r²SCAN single point, 2 runs (12 atoms): 16 s (48 k-points) and 26 s (120 k-points) on 4 vCPUs (Intel Xeon).", "r²SCAN single point with band energies (12 atoms, 48 k-points, bands at 52 k-points): 13 s on 16 vCPUs (Intel Xeon).", "r²SCAN single point with band energies (12 atoms, 48 k-points, bands at 8 k-points): 15 s on 4 vCPUs (Intel Xeon).", "r²SCAN+SOC single point with band energies (12 atoms, 48 k-points, with a search for the band edges over many further k-points): 29 s on 16 vCPUs (Intel Xeon).", "Together these used 15 vCPU-minutes."]}}